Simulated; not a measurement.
{"formula": "Si2ON2", "space_group": "Cmc2_1", "property": "point defect", "of": {"defect": "interstitial Fe"}, "method": {"name": "HSE06 supercell at one k-point, with the atoms relaxed from where r²SCAN left them after a search in PBEsol, and corrected for its size", "program": "VASP 6.6.1, with our DFT code for the band gap and the permittivities, and pydefect 0.10.1 for the correction", "known_error": "Twelve levels of V to Ni in five semiconductors, none an oxide or halide, lay 0.2 eV too near the valence band on average and up to 0.75; those tests had no relaxation in the hybrid. This method failed a later check on impurities of many sorts, though it would have passed without the cases in Ge. It missed 11 of 52 measured levels, and we allowed at most a fifth. With each missed one put at a band edge, it was off by 17% of the gap on average, and a guess of mid-gap by 24%. That leaves out 54 more, which it hadn't settled or hadn't been run for. Of the 33 in hosts other than Ge it missed 2, and was off by 9%, against that guess's 24%."}, "notes": ["Charges from +4 to −4 were calculated, in a supercell of 80 atoms whose images lie 10.5 Å apart. There, at one mean-value k-point, away from Γ, VASP relaxed 68 defect structures with PBEsol, and then, with r²SCAN, the best at each charge that the defect held. A relaxation stops, often at its first step in the second functional, once it is predicted to gain under 4 meV more in the first or 8 meV in the second, and that gain is counted. One that runs out of steps may have up to 50 meV left. The size correction (after Kumagai and Oba) uses a static permittivity of 5.3 to 6.4 by axis.", "Where Fe has a partly filled d or f shell, its levels are less sure, since its starting structures and spins come from semilocal functionals, and a hybrid too can misplace such a shell.", "Only its likeliest places were calculated, so a lower one may have been missed. Only the nearest neighbours are listed, so longer bonds may be left out.", "The remaining notes are on the crystal's structure and ground state.", "The gap in r²SCAN is typically 20 to 30% too narrow, by our tests."], "caution": "Some of these results are doubtful; see the notes after them.", "values": {"stable_charges": null, "transition_levels": null}, "structure": {"cell": {"a": 8.885, "b": 5.501, "c": 4.856}, "sites": [["Si", "8b", 0.1768, 0.1506, 0], ["O", "4a", 0, 0.2108, 0.0513], ["N", "8b", 0.2183, 0.1241, 0.6552]], "relaxed_in": "r²SCAN", "starting_structure": "a measured one from the Crystallography Open Database"}, "ground_state": {"method": "r²SCAN", "program": "our DFT code", "energy_above_hull_meV_per_atom": 0, "magnetic_order": "none"}, "notes_on_the_results": {"notes": ["The defect's levels aren't settled, since at a charge of +3 a run didn't finish or didn't settle. The study goes on without counting those runs of the defect, so none of the numbers below is settled. That leaves no calculated state at a charge of +3, though one there may be stable. It may lie far lower, so any formation energy below may be far too high, and any charge beyond those that were calculated is a guess.", "VASP then relaxed the perfect cell and seven of the defect's structures in HSE06, on the same lattice. The perfect cell's atoms moved by up to 0.03 Å, which gained 0.02 eV, and the defect's structures were given the same moves beforehand. The valence-band top is the perfect cell's highest level, moved by r²SCAN's step from its k-point to the true top. The gap of 6.59 eV is HSE06's by our DFT code on r²SCAN's structure, less the 0.02 eV by which relaxing narrowed it at the cell's k-point.", "As the Fermi level rises through the gap, the defect's charge goes from +2 to +1, then −1, then −2, then −3. (+2/+1) lies 2.47 eV above the valence-band top and 4.11 eV below the conduction-band bottom. (+1/−1) lies 4.90 eV above the valence-band top and 1.68 eV below the conduction-band bottom. It takes more than one electron at once (negative U), and there the charge 0 lies 0.11 eV higher. (−1/−2) lies 5.83 eV above the valence-band top and 0.76 eV below the conduction-band bottom. (−2/−3) lies 5.84 eV above the valence-band top and 0.75 eV below the conduction-band bottom.", "Counting from the valence-band top, the study from r²SCAN's energies, in HSE06's gap of 6.61 eV on r²SCAN's structure, has (+2/+1) at 2.34 eV; (+1/−1) at 4.56 eV; (−1/−2) at 5.40 eV; (−2/−3) at 5.98 eV.", "At a charge of +2, with four unpaired electrons and 96% of the atoms' spin on one Fe, it has 3 O at 2.12 to 2.43 Å and 2 N at 2.27 Å. At a charge of +1, with three unpaired electrons and 98% of the atoms' spin on one Fe, it has 2 O at 2.22 to 2.29 Å and 2 N at 2.33 Å. At a charge of −1, with one unpaired electron and 85% of the atoms' spin on one Fe, it has 2 N at 1.99 Å, 2 Si at 2.19 Å and 1 O at 2.24 Å, and one O atom has moved 1.3 Å away from it. At a charge of −2, it has 2 N at 1.99 Å and 4 Si at 2.25 to 2.32 Å, and 2 O atoms have moved 0.8 to 1.0 Å away from it. At a charge of −3, with one unpaired electron and 88% of the atoms' spin on one Fe, it has 2 N at 2.02 Å and 4 Si at 2.22 to 2.26 Å, and 2 O atoms have moved 1.1 Å away from it.", "The defect's own relaxation in HSE06 gained 0.01 eV at +2, 0.01 eV at +1, 0.02 eV at 0, 0.03 eV at −1, 0.02 eV at −2, 0.02 eV at −3 and 0.02 eV at −4.", "At a charge of +2 the defect can capture an electron from the conduction-band bottom, which frees 4.11 eV. Its luminescence isn't settled, since its levels aren't, so these numbers are only for information. The atoms then move, by 2.3 amu^½ Å in mass-weighted distance, and give 0.88 eV to phonons, so the emission peaks at 3.24 eV. Of that relaxation, 0.30 eV is the correction for the cell's size, mostly for the ions' polarisation beyond it. The motion and its forces are only those within the cell. By the forces that set off that motion, the phonons' mean energy is 78 meV, and so the Huang–Rhys factor is 11. That makes the band 0.62 eV wide at half its height in the cold, and 0.65 eV at 300 K. The two states' parabolas cross 3.0 eV up, which is the classical barrier to capture without light. Any error in HSE06's gap passes into these energies.", "No functional gave this defect settled charges or levels, so there are none to compare. The defect wasn't calculated in DD-RSH-CAM."]}, "run_times": {"this_property": ["Our DFT code, r²SCAN single point (10 atoms, 72 k-points): 4 s on 4 vCPUs (AMD EPYC).", "Our DFT code, HSE06 single point with band energies (10 atoms, 60 k-points, bands at 2 k-points): 28 s on 16 vCPUs (AMD EPYC).", "Our DFT code, r²SCAN single point with band energies (10 atoms, 180 k-points, bands at 4 k-points): 5 s on 4 vCPUs (AMD EPYC).", "Our DFT code, r²SCAN DFPT Γ-point phonons, permittivity and Born charges with their ground state (10 atoms, 72 k-points, further k-points of its own for the field's response): 14 s on 16 vCPUs (AMD EPYC).", "pydefect, finite-size charge corrections, 79 runs: 2 to 4 s each on 4 vCPUs, summing to 3.1 min.", "Its runs, timed or not, include those on the perfect crystal, and the semilocal search for the defect's structures."]}}